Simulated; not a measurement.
{"fragment": "SiH3N(CH3)2", "formula": "SiC2H9N", "covered_by": "iPr-dad*, 1 in the cell, or 0.7 a nm²", "abbreviations": {"iPr-dad": "1,4-diisopropyl-1,4-diazabutadiene, C8H16N2"}, "face": "CoSi₂(111)", "about": "Part of a network of reactions for the thermal atomic layer deposition of CoSi2 on itself. The slab was cut from the crystal at rev-vdW-DF2's lattice (a = 5.349 Å), and is 10.7 Å thick, with its lowest 50% of atoms held and Si outermost. In rev-vdW-DF2 it had the lowest surface energy of 18 endings of 9 low-index faces that aren't polar, each in its smallest cell, at chemical potentials midway between those of the film's equilibria with its two neighbouring solids. In rev-vdW-DF2's tests of this slab with Cl, CO and an adatom, a finer k-mesh than the energies' moved an energy of adsorption by up to 0.02 eV (1.6%), a wider cell (where the site was the same) by 0.01 eV (1.2%), and more held layers by 0.09 eV (7.5%), where the percentages are of those energies' mean size.", "method": "Plane-wave PAW DFT in our DFT code. rev-vdW-DF2 made the structures and vibrations, from starts that learned potentials proposed, and r²SCAN+rVV10, optB88-vdW and RPBE are single points on those structures. optB88-vdW is close kin to rev-vdW-DF2, so their agreement shows little. RPBE has no dispersion, so it binds large fragments too weakly, to the slab and to each other. A star marks what is adsorbed. Energies are electronic, with no zero-point energy unless they say so. PET-MAD ran with D3 dispersion. The slab is Co48Si96, with its lowest 72 atoms held, in a cell of 1.49 nm² by 27.5 Å, with a dipole correction. Its k-mesh is 2×2 shifted for structures and 3×3 shifted for energies, which are extrapolated from a Gaussian smearing of 0.2 eV. Each energy had a search for lower electronic states. rev-vdW-DF2's also tested for a magnet, and the other methods have spin only where it found one. In a bond or a structure the slab's atoms are marked (s) and the layer's (l), and z is from the slab's highest atom under the layer alone. Atoms count as bonded within 1.22 times the sum of their covalent radii plus 0.1 Å, and hollows of different stacking aren't told apart. Wavenumbers are with the slab held still, so by the reduced mass the stretch of a bond to one of its atoms is too low, by up to about half where that atom is much the lighter. The layer is held still too, so the stretch of a heavy atom's bond to one of its light atoms can be several times too low. The layer's copies are spectators, and whatever the equation names is added to them. Every structure has that same count, which stay whole on the slab but are arranged anew, and its energy is taken against the layer alone, as its own search arranged it, which needn't be the lowest way. What is added can squeeze the spectators into the rest of a small cell, which can cost more than on a wide face at this coverage. Only a metal atom that is added, bare or in a complex, may bond to spectators, and not if one of its ligands is their like. Any other bond to one counts as another species, and so as another step. Whether such a layer would form, or last at a process's temperature, isn't tested here.", "the_layer_alone_in_rev-vdW-DF2": {"copies_by_their_bonds": {"N to 1 Co and 1 Si (×2)": 1}}, "known_errors": ["Against 9 binding energies of H, O and small molecules on Ru, Rh and Ir, derived from measurements, the mean absolute error was 0.33 eV (29% of the mean size) in rev-vdW-DF2, 0.49 (43%) in r²SCAN+rVV10, 0.33 (29%) in optB88-vdW and 0.29 (25%) in RPBE. In rev-vdW-DF2, all of them were too strong. RPBE's error is mostly that of NH₃ and two alkanes, which it binds too weakly or not at all. In rev-vdW-DF2, 7 differences between them of over 0.2 eV (0.61 on average) were 25% off, and 100% had the right sign. So rev-vdW-DF2 missed our pass mark (0.2 eV and 25%, with differences under 50% off and 85% right in sign). Trends between faces are barely tested. No measured case had a halogen, a precursor or a large ligand, or was on Mo or a compound.", "That check is of clean faces. Among spectators only two values were checked, water's binding among O on Ru and CO's barrier to burning among O on Rh (with 0.44 of a layer, against the measured 0.5), and the mean absolute error was 0.18 eV (20% of the mean size) in rev-vdW-DF2, 0.33 (37%) in r²SCAN+rVV10, 0.18 (21%) in optB88-vdW and 0.27 (30%) in RPBE. These are too few for a pass.", "A lower arrangement may exist. A fragment that is no step's reactant has seldom had such a start.", "Of 161 random states and tops on covered faces, a search twice as long from another seed found one lower by over 0.1 eV for 29 (18%), by 1.12 eV at most, and only a higher one for 25. It found one for 1 of the 2 that had none.", "In 14 random cases with no spin in the narrower cells, VASP's r²SCAN+rVV10 gave the saddles' heights over their two ends within 0.008 eV of this program's on average (1.0% of their mean size), and 0.04 eV at worst."], "search": "The learned potential PET-MAD relaxed 56 starts, and then 32 changes to the lowest. The starts brought the free molecule down onto the layer or into a hole in it, or took its poses from the clean face, so a lower form may lie behind a barrier. Some were set aside, as it broke up (7 starts). Another learned potential relaxed the lowest again. DFT relaxed 4 of the proposed structures.", "reaction": "SiH3N(CH3)2(g) → SiH3N(CH3)2*", "its_energy_eV": {"covered": {"rev-vdW-DF2": -0.94, "r²SCAN+rVV10": -1.05, "optB88-vdW": -1.01, "RPBE": 0.27, "range": "1.32 eV, 161% of their mean size (0.11 eV without RPBE)", "signs": "differ, but only by RPBE's"}, "clean": {"rev-vdW-DF2": -1.0, "r²SCAN+rVV10": -1.15, "optB88-vdW": -1.03, "RPBE": 0.07}}, "rise_from_the_clean_face_eV": {"rev-vdW-DF2": 0.06, "r²SCAN+rVV10": 0.1, "optB88-vdW": 0.03, "RPBE": 0.2, "range": "0.17 eV, of values near zero (0.07 eV without RPBE)", "signs": "too near zero to tell"}, "in_rev-vdW-DF2": {"bonded": "N to 1 Si", "bonded_on_the_clean_face": "N to 1 Si", "bonds_to_the_slab_Å": {"N5–Si(s)": [2.09]}, "own_bonds_Å": {"C1–N5": 1.49, "N5–C6": 1.49, "N5–Si10": 1.82, "Si10–H11": 1.5, "Si10–H12": 1.48, "Si10–H13": 1.48}, "bader_charge_e": -0.06, "bader_charges_e": {"C1": 0.26, "N5": -1.48, "C6": 0.26, "Si10": 2.7}, "work_function_eV": {"the_layer_alone": 4.18, "with_it": 3.65}, "wavenumbers_cm-1": "69 77 87 120 174 224 247 265 276 291 341 402 598 629 663 845 872 893 922 998 1075 1099 1147 1205 1379 1403 1415 1425 1437 1444 2119 2186 2217 2911 2918 2983 2985 3013 3022", "to_the_nearest_spectators_Å": ["H9–H(l) 2.56"], "structure_Å": "C1 0.00 0.00 2.64; H2 0.93 -0.35 2.17; H3 0.11 -0.02 3.74; H4 -0.82 -0.66 2.34; N5 -0.30 1.38 2.18; C6 -1.65 1.78 2.67; H7 -2.41 1.16 2.17; H8 -1.71 1.64 3.76; H9 -1.84 2.83 2.41; Si10 0.97 2.51 2.84; H11 0.55 2.71 4.27; H12 2.28 1.81 2.82; H13 0.91 3.80 2.10; Si(s) -0.29 1.49 0.09; H(l) -2.34 5.21 1.61"}, "notes": ["Some of the clean face's values are from a cell of another width."], "doubts": ["Some of these results are doubtful; see the notes after them."], "notes_on_the_results": {"doubts": ["On PET-MAD 7 of 56 starts of SiH3N(CH3)2* broke up, so it may split where it reaches the slab, as most of those starts put it in a ready hole in the layer. Its state is only the lowest that stayed whole."]}, "run_times": ["a search for a fragment's layers with the learned potential PET-MAD (274 atoms): 5,647 s on 16 vCPUs (AMD EPYC).", "anneals by molecular dynamics, and relaxations with a learned potential, and not DFT (170 atoms): 119 s on one shared H100.", "relaxations with a learned potential, and not DFT, 2 runs (170 to 183 atoms): 2 s each on one shared H100.", "rev-vdW-DF2 relaxation of a slab in our DFT code, 9 runs (170 to 183 atoms): 170 to 687 s each on 16 vCPUs (AMD EPYC, Intel Xeon).", "rev-vdW-DF2 single point on a slab in our DFT code, with a search for lower electronic states, 4 runs (170 to 183 atoms): 102 to 1,654 s each on 16 vCPUs (AMD EPYC, Intel Xeon).", "a search for a fragment's poses with the learned potential PET-MAD (157 atoms): 1,300 s on 16 vCPUs (Intel Xeon).", "a search for a fragment's poses among spectators with the learned potential PET-MAD (183 atoms): 954 s on 16 vCPUs (Intel Xeon).", "r²SCAN+rVV10 single point on a slab in our DFT code, with a search for lower electronic states, 2 runs (170 to 183 atoms): 453 to 455 s each on 16 vCPUs (AMD EPYC, Intel Xeon).", "optB88-vdW single point on a slab in our DFT code, with a search for lower electronic states, 2 runs (170 to 183 atoms): 78 to 130 s each on 16 vCPUs (AMD EPYC).", "RPBE single point on a slab in our DFT code, with a search for lower electronic states, 2 runs (170 to 183 atoms): 61 to 68 s each on 16 vCPUs (AMD EPYC).", "rev-vdW-DF2 force constants of an adsorbate by finite differences in our DFT code, 3 runs (183 atoms): 624 to 1,205 s each on 16 vCPUs (AMD EPYC, Intel Xeon)."]}